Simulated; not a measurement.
{"formula": "Na4VO4(OH)", "space_group": "Pnma", "property": "orbital make-up of the electronic states", "method": {"name": "r²SCAN, with Löwdin's projections of the states", "program": "our DFT code", "known_error": "In our tests on 61 crystals, our DFT code and VASP agreed within 0.05 eV on a centre and 1 point on a share nine times in ten, but another choice of orbitals often changes a share by 10 to 60% of itself, and typically moves a centre by 0.1 eV, or by 0.3 for an early metal's d and 0.7 for a metal's p."}, "notes": ["Our DFT code projects the states on free atoms' orbitals, made orthogonal by Löwdin's method, and our own script averages over energy, so counts and shares are approximate.", "A shell's centre is the mean energy of the middle 80% of its filled states, over all its element's atoms, and its marks are the means around their 10% and 90% points. Its count includes its share of the bonds, so a formally empty shell has one too.", "What a shell has below the lowest energy that is counted, as in the 2s bands of N, O and F, is left out, so its count can be short.", "Energies are from the valence-band top, and states are counted down to −12 eV. A shell may have gaps between its marks, so its centre is a mean and needn't be a level. Weight in a distant band can pull a mark far out, and the centre too.", "The shares of the highest filled and the lowest empty state are means over any states that are degenerate with them. Those within 0.3 eV can differ, since a flatter band nearby can outweigh that state.", "The rest of the states lies in shells that aren't named, such as most elements' outer s, or in no orbital, as between the atoms. Most metals' empty p shells aren't projected on, so their neighbours' counts and shares take in part of that weight.", "The remaining notes are on the crystal's structure and ground state.", "In a chromate or an alkali metal's vanadate, the gap in r²SCAN can be too wide, as four were by 15 to 23% in our tests."], "structure": {"cell": {"a": 8.913, "b": 7.411, "c": 8.258}, "sites": [["Na", "4a", 0, 0, 0], ["Na", "4c", 0.1271, 0.25, 0.2567], ["Na", "8d", 0.1277, 0.5138, 0.6527], ["V", "4c", 0.3624, 0.25, 0.8512], ["O", "4c", 0.0159, 0.25, 0.5207], ["O", "4c", 0.2052, 0.25, 0.9689], ["O", "4c", 0.3817, 0.25, 0.3447], ["O", "8d", 0.1291, 0.5601, 0.234], ["H", "4c", 0.3304, 0.25, 0.4474]], "relaxed_in": "r²SCAN", "starting_structure": "a calculated one from the Materials Project"}, "values": {"filled_shells": {"V 3d": {"electrons_per_atom": 3.0, "centre_eV": -2.62, "lower_mark_eV": -2.9, "upper_mark_eV": -2.2}, "O 2p": {"electrons_per_atom": 5.0, "centre_eV": -1.4, "lower_mark_eV": -3.1, "upper_mark_eV": -0.2}, "H 1s": {"electrons_per_atom": 0.3, "centre_eV": -4.26, "lower_mark_eV": -4.3, "upper_mark_eV": -4.0}}, "shares_within_0.3_eV_of_the_valence_band_top_percent": {"O 2p": 98, "the rest": 2}, "shares_within_0.3_eV_of_the_conduction_band_bottom_percent": {"V 3d": 68, "O 2p": 26, "the rest": 6}, "shares_of_the_highest_filled_state_percent": {"O 2p": 99, "the rest": 1}, "shares_of_the_lowest_empty_state_percent": {"V 3d": 68, "O 2p": 21, "H 1s": 1, "the rest": 11}}, "ground_state": {"method": "r²SCAN", "program": "our DFT code", "energy_above_hull_meV_per_atom": 0, "magnetic_order": "none"}, "run_times": {"this_property": ["Our DFT code, r²SCAN single point with density of states (44 atoms, 36 k-points, 392-point k-mesh for the density of states): 67 s on 16 vCPUs (AMD EPYC)."]}}